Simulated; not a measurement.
{"formula": "PbS", "space_group": "Fm-3m", "property": "a dopant's or impurity's charge states, levels and formation energy", "of": {"defect": "K on Pb's site"}, "series": ["Guests on Pb's site in PbS (Fm-3m)", "K on Pb's site in different crystals"], "results": {"r²SCAN+rVV10": {"method": {"name": "r²SCAN+rVV10 supercell at one k-point, searched from several starting structures in PBEsol, corrected for its size, and set against HSE06's band edges, with the energies of the states that are stable or nearly so from a larger supercell of 128 atoms at four k-points", "program": "VASP 6.6.1 for the supercells and the alignment of the band edges, and our DFT code for the host's permittivities, gap in HSE06 and competing phases, with our own scripts for the search, the relaxations and the size correction", "known_error": "As it's run here, 23 levels of single acceptors were 0.20 eV from measured ones on average, or 48% of their mean depth, and mostly too deep. It gave no value for 1 more, which may be the harder ones. For impurities of all sorts it missed our pass mark in Ge, since it lacked over a fifth of the levels and it often mistook the change from one guest to another: 29 levels were 24% of the gap off on average, and mostly too high. The tests of the method as it's run here weren't blind: the calculation, and our rules for which values count, were refined after results on those cases had been seen, though nothing was fitted to them. With earlier builds and no larger supercell, a blind test missed our pass mark on 15 acceptors, whose depths were 0.20 eV from measured ones on average (75% of the mean depth), and mostly too large. Formation energies were checked only for 8 interstitial 3d metals in Si, and were 0.43 eV (16%) from measured ones on average, and mostly too low.", "formation_energies": "They are VASP's, all lowered by 0.01 eV, which is our DFT code's difference from it on single points at a charge of −1, each with its own elements. That is because VASP's PAW files here are lighter."}, "values": {"host_band_gap_in_HSE06_eV": 0.8, "stable_charges": [0, -1], "transition_levels": [{"charges": "0/-1", "rests_on": "a hydrogen-like model with r²SCAN's band mass", "above_valence_band_eV": 0.0, "below_conduction_band_eV": 0.8, "kind": "shallow acceptor"}], "formation_energy_with_fermi_level_at_valence_band_top_eV": {"0": -0.08, "-1": -0.08}, "formation_energy_with_fermi_level_in_mid_gap_eV": -0.48, "growth_for_these_energies": {"favours_the_defect": "most", "chemical_potentials_from_elements_at_0_K_eV": {"K": -1.98, "Pb": -1.04}, "in_equilibrium_with": ["solid K₂S₃ from the Materials Project", "solid K₂Pb₂S₃ from our own calculations"]}}, "bader_charges": {"method": "Bader's partition of r²SCAN+rVV10's density in our DFT code, on VASP's structures and spins, in units of e. They are usually much smaller than formal charges.", "by_the_cell's_charge": {"−1": {"guest": 0.78, "atom_that_it_replaces": 1.06, "nearest_neighbours": [{"element": "S", "count": 6, "mean_charge": -1.09, "in_the_perfect_crystal": -1.06}]}}}, "second_code": {"method": "Our DFT code repeated the stable states in r²SCAN+rVV10 as single points on VASP's structures and spins, with its own PAW files and its own energies of the elements. It then searched each for a lower electronic state, with the spin free and the atoms held. The structures, the band edges, any change in a larger supercell and any hydrogen-like estimate are taken from the first calculation, so those aren't checked.", "formation_energy_from_the_elements_in_mid_gap": {"VASP_eV": -1.41, "dft_eV": -1.43, "difference_as_percent": -1.1}, "search_by_charge": {"−1": "It found no state more than 0.05 eV lower."}}}, "HSE06": {"method": {"name": "HSE06 supercell at one k-point, with the atoms relaxed from where r²SCAN+rVV10 left them after a search in PBEsol, and corrected for its size, with r²SCAN+rVV10's changes of energy in a larger supercell of 128 atoms at four k-points", "program": "Our DFT code, after the semilocal runs in VASP 6.6.1, with our own scripts for the search, the relaxations and the size correction", "known_error": "As it's run here, 22 levels of single acceptors were 0.12 eV from measured ones on average, or 29% of their mean depth. It gave no value for 2 more, which may be the harder ones. For impurities of all sorts it missed our pass mark in Ge, since it lacked over a fifth of the levels and it often mistook the change from one guest to another: 30 levels were 24% of the gap off on average, and mostly too high. The tests of the method as it's run here weren't blind: the calculation, and our rules for which values count, were refined after results on those cases had been seen, though nothing was fitted to them."}, "values": {"host_band_gap_eV": 0.8, "stable_charges": [0, -1], "transition_levels": [{"charges": "0/-1", "rests_on": "a hydrogen-like model with r²SCAN's band mass", "above_valence_band_eV": 0.0, "below_conduction_band_eV": 0.8, "kind": "shallow acceptor"}]}}, "DD-RSH-CAM": {"method": {"name": "DD-RSH-CAM supercell at one k-point, with the atoms relaxed from where r²SCAN+rVV10 left them after a search in PBEsol, and corrected for its size, with r²SCAN+rVV10's changes of energy in a larger supercell of 128 atoms at four k-points", "program": "Our DFT code, after the semilocal runs in VASP 6.6.1, with our own scripts for the search, the relaxations and the size correction", "known_error": "As it's run here, 20 levels of single acceptors were 0.53 eV from measured ones on average, or 122% of their mean depth, and mostly too deep. We count that as a miss. It gave no value for 4 more, which may be the harder ones. For impurities of all sorts it missed our pass mark in Ge, since it lacked over a fifth of the levels and it often mistook the change from one guest to another: 30 levels were 23% of the gap off on average, and mostly too high. The tests of the method as it's run here weren't blind: the calculation, and our rules for which values count, were refined after results on those cases had been seen, though nothing was fitted to them."}, "values": {"host_band_gap_eV": 0.59, "stable_charges": [0, -1], "transition_levels": [{"charges": "0/-1", "rests_on": "a hydrogen-like model with r²SCAN's band mass", "above_valence_band_eV": 0.0, "below_conduction_band_eV": 0.59, "kind": "shallow acceptor"}]}}}, "agreement": "The functionals r²SCAN+rVV10, HSE06 and DD-RSH-CAM agree that this defect can turn negative (an acceptor level), and that it is stable at a charge of 0 and −1. A level counts here however deep it is, and needn't dope the crystal. The one level that can be compared is (0/−1): r²SCAN+rVV10, HSE06 and DD-RSH-CAM make it shallow by the same hydrogen-like model, and differ by under 1% of the gap. These results aren't independent: the hybrids start from r²SCAN+rVV10's structures and spins, or from each other's, and try no other charge, and r²SCAN+rVV10 takes HSE06's band edges.", "formation_energy_from_the_elements_in_mid_gap": {"about": "The guest comes from its element at 0 K, and any atom that it replaces returns to its own, so no compound limits their chemical potentials. The Fermi level is in the middle of HSE06's gap, and each method has its own lowest charge there. The elements have r²SCAN's structures and magnetic orders in each method, but for weak moments and moves worth under 0.05 eV, and any change that r²SCAN found in a larger supercell is added in each. Unless it's noted otherwise, the r²SCAN and rev-vdW-DF2 values are VASP's, shifted by our DFT code's difference from it on single points in r²SCAN. The HSE06 value comes from the same code and supercells as its levels, with no dispersion forces. The rev-vdW-DF2 value comes from single points in VASP on r²SCAN's structures and spins, at each charge within 0.5 eV of the lowest in r²SCAN. HSE06's and rev-vdW-DF2's formation energies haven't been checked against measurements.", "r²SCAN+rVV10": {"program": "VASP, shifted towards our DFT code", "charge": -1, "energy_eV": -1.43}, "HSE06": {"program": "our DFT code", "charge": -1, "energy_eV": -1.3, "by_charge_with_fermi_level_at_valence_band_top_eV": {"−1": -0.9}}, "rev-vdW-DF2": {"program": "VASP, shifted towards our DFT code", "charge": -1, "energy_eV": -1.37}, "agreement": {"on_the_sign": "they agree", "spread_eV": 0.13, "spread_as_percent_of_the_mean_size": 10}}, "explaining_quantities": {"about": "These are for the first supercell, and the charges that came out stable, except those whose energy is only an estimate. Each functional relaxes from the last one's structure, and stops once it's predicted to gain under 8 meV more (16 in r²SCAN, after its first step), so distances may be a few hundredths of an Å off its own minimum, or still the last one's. One k-point can split bonds that should be equal, by as much as 6% for a soft centre in a narrow gap, and so a splitting of that size doesn't show a real distortion. A guest's move off its site may be false too. Orbitals are Kohn–Sham ones at the supercell's one k-point, which misses the band edges, and count from that functional's own valence-band top with no correction for the cell's charge, so they aren't transition levels. The nearest atoms needn't all be bonded.", "host_band_edges_on_r²SCAN+rVV10's_structure_with_the_mean_potentials_aligned": {"r²SCAN+rVV10": {"valence_band_top_eV": 0.0, "conduction_band_bottom_eV": 0.6}, "HSE06": {"valence_band_top_eV": -0.15, "conduction_band_bottom_eV": 0.66}}, "host_static_permittivity_in_r²SCAN_principal_values": [217.1, 217.1, 217.1], "r²SCAN+rVV10": {"moments_and_shares": "within VASP's atomic spheres", "nearest_atoms_of_the_replaced_atom_Å": {"S": [2.97, 2.97, 2.97, 2.97, 2.97, 2.97]}, "by_charge": {"-1": {"nearest_atoms_Å": {"S": [3.05, 3.05, 3.05, 3.06, 3.06, 3.06]}, "guest_off_its_site_Å": 0.01, "largest_move_of_a_host_atom_Å": 0.09, "the_cell's_moment_μB": 0, "highest_filled_orbital": {"eV": -0.33, "percent_on_the_guest": 0}, "lowest_empty_orbital": {"eV": 0.95, "percent_on_the_guest": 0}}}}, "HSE06": {"moments_and_shares": "Hirshfeld's and Voronoi's, in our DFT code", "nearest_atoms_of_the_replaced_atom_Å": {"S": [2.97, 2.97, 2.97, 2.97, 2.97, 2.97]}, "by_charge": {"-1": {"nearest_atoms_Å": {"S": [3.08, 3.08, 3.08, 3.08, 3.09, 3.09]}, "guest_off_its_site_Å": 0.0, "largest_move_of_a_host_atom_Å": 0.12, "the_cell's_moment_μB": 0, "highest_filled_orbital": {"eV": -0.37, "percent_on_the_guest": 0}, "lowest_empty_orbital": {"eV": 1.19, "percent_on_the_guest": 0}}}}, "DD-RSH-CAM": {"moments_and_shares": "Hirshfeld's and Voronoi's, in our DFT code", "nearest_atoms_of_the_replaced_atom_Å": {"S": [2.97, 2.97, 2.97, 2.97, 2.97, 2.97]}, "by_charge": {"-1": {"nearest_atoms_Å": {"S": [3.07, 3.07, 3.07, 3.07, 3.09, 3.09]}, "guest_off_its_site_Å": 0.0, "largest_move_of_a_host_atom_Å": 0.12, "the_cell's_moment_μB": 0, "highest_filled_orbital": {"eV": -0.4, "percent_on_the_guest": 0}, "lowest_empty_orbital": {"eV": 0.99, "percent_on_the_guest": 0}}}}}, "structure": {"host": {"relaxed_in": "r²SCAN+rVV10", "relaxed_by": "our DFT code", "cell": {"a": 5.942}, "sites": [["Pb", "4a", 0, 0, 0], ["S", "4b", 0.5, 0.5, 0.5]], "starting_structure": "a measured one from the Crystallography Open Database"}, "defect_in_r²SCAN+rVV10": {"supercell_vectors_Å": [[8.913, 0.0, -8.913], [0.0, 8.913, -8.913], [8.913, 8.913, 0.0]], "the_16_nearest_atoms_from_the_guest_by_charge_Å": {"-1": [["S", 0.01, 0.0, -3.05], ["S", 3.05, 0.0, -0.01], ["S", -3.05, 0.01, 0.02], ["S", -0.01, 0.0, 3.06], ["S", 0.0, -3.06, 0.0], ["S", 0.0, 3.06, 0.01], ["Pb", 0.01, -2.95, -2.94], ["Pb", 2.95, 0.0, -2.94], ["Pb", -2.95, -2.95, 0.02], ["Pb", -2.96, 0.01, -2.95], ["Pb", 0.0, 2.96, -2.95], ["Pb", 2.95, -2.95, 0.01], ["Pb", 2.95, 2.96, 0.01], ["Pb", 0.0, -2.95, 2.96], ["Pb", -2.96, 0.0, 2.96], ["Pb", 2.96, 0.0, 2.96]]}}}, "notes": {"on all the methods": ["Charges from +1 to −1 were calculated, in a supercell of 54 atoms whose images lie 12.6 Å apart. There, at one mean-value k-point, away from Γ, VASP relaxed 14 defect structures with PBEsol, and then, with r²SCAN+rVV10, the best at each charge that the defect held. A relaxation stops, often at its first step in the second functional, once it is predicted to gain under 4 meV more in the first or 8 meV in the second (16 after its first step), and that gain is counted. One that runs out of steps may have up to 50 meV left. The size correction (after Kumagai and Oba) uses a static permittivity of over 200. Of the structures in PBEsol, 4 began from random distortions, at a charge of −1. Where PBEsol left other forms near the best there, the lowest few were relaxed in r²SCAN+rVV10 too. That stage found no clearly lower state that is counted.", "Only the nearest neighbours are listed, so longer bonds may be left out.", "Every value leaves out spin–orbit coupling, which in r²SCAN+rVV10 narrows the host's gap by 0.48 eV (82%).", "The host was relaxed with its symmetry kept. On a coarser k-mesh that both codes took, VASP's gap with the supercell's PAW files differs from our DFT code's in HSE06 by +0.011 eV (+1.4%), and in DD-RSH-CAM by +0.051 eV (+8.7%). The conduction-band bottom is set by our DFT code's gap, so depths below it from VASP's cells would change by as much against VASP's own.", "DD-RSH-CAM's share of exact exchange comes from the electronic permittivity in r²SCAN, and wasn't made self-consistent. Fitted to the screening in the random-phase approximation on r²SCAN's bands, its inverse range is 1.22 Å⁻¹.", "Spin–orbit coupling closes the host's gap in r²SCAN, or nearly does, and may invert its bands, so that gap's change may understate how far the edges move.", "The search can still miss a lower structure. In 91 settled defects of a random sample, twelve further random starting structures at each charge that they held lowered the least energy at some Fermi level by over 0.1 eV in 11, in r²SCAN's first supercell. The median of those falls was 0.4 eV (17% of the gap), and the largest 1.9 eV. Counting unstable charges too, 27 of 424 states fell by over 0.1 eV. This record's values include no such further random structures.", "To scale any error here, 0.1 eV is 12% of this crystal's gap in HSE06. The tests and other runs of ours that the methods' notes cite mostly used earlier builds of the programs."], "on r²SCAN+rVV10": ["Aligned by the mean electrostatic potential, HSE06's valence-band top lies 0.15 eV below r²SCAN+rVV10's, and its conduction-band bottom 0.06 eV above r²SCAN+rVV10's, whose gap is 0.60 eV with the supercell's settings. Unless it is said below, a deep level stays put while those edges move, so its depth changes by that edge's shift.", "With r²SCAN+rVV10, VASP also relaxed the states that are stable or nearly so in a larger supercell, of 128 atoms whose images lie 16.8 Å apart, and corrected them likewise. That changed their energies by +0.11 eV at −1. In that cell they and the perfect crystal were last relaxed with four k-points in place of one, which by itself changed their energies by up to 0.03 eV. The results include those changes, while the structures are the first cell's. Any other charge takes the change of the nearest one that was repeated. Counting from the valence-band top, the first cell alone gave (0/−1) shallow, under 0.01 eV from the valence-band top by a hydrogen-like model. A still larger cell might move the formation energy by up to as much again, either way.", "The level (0/−1) is shallow: no deeper state of its hole was found by a search that began in PBEsol, and a hydrogen-like model with a calculated band mass of 0.16 free-electron masses binds it by under 0.01 eV.", "At a charge of −1, it has 6 S at 3.06 Å, where Pb had 6 S at 2.97 Å.", "With the Fermi level at the valence-band top, the formation energy is 1.48 eV at a charge of +1. By these runs that charge is never stable, and in a larger cell the defect may not keep it.", "When neutral it costs about nothing, so it mixes freely with the host.", "The chemical potentials rest on energies at 0 K in r²SCAN+rVV10, by our DFT code, of the elements, the host and any competing phases, each relaxed within its symmetry and searched for lower magnetic states in small cells. Those phases were picked from lists of known and predicted crystals by earlier calculations and learned potentials' estimates, so one may have been missed. Unmeasured cells that seem to be only the host with a little of the guest weren't counted.", "The potentials depend on a compound of which our lists have no measured structure. If it isn't really so stable, the defect would usually cost less."], "on HSE06": ["Our DFT code then relaxed the perfect cell and three of the defect's structures in HSE06, on the same lattice but without dispersion forces. The perfect cell's atoms hardly moved. The valence-band top is the perfect cell's highest level, moved by HSE06's step from its k-point to the true top, and the gap of 0.8 eV is HSE06's by our DFT code.", "At each structure's end our DFT code searched for a lower electronic state, with the net spin free. The atoms were held in that search, so it can miss a state that is lower only once they have moved. For the states that count it found none more than 0.03 eV lower.", "With r²SCAN+rVV10, VASP also relaxed the states that are stable or nearly so in a larger supercell, of 128 atoms whose images lie 16.8 Å apart, and corrected them likewise. That changed their energies by +0.11 eV at −1. In that cell they and the perfect crystal were last relaxed with four k-points in place of one, which by itself changed their energies by up to 0.03 eV. HSE06 wasn't run in that cell, and its energies at those charges are given the same changes. Any other charge takes the change of the nearest one that was repeated.", "As the Fermi level rises through the gap, the defect's charge goes from 0 to −1. (0/−1) is shallow: no deeper state of its hole was found, and a hydrogen-like model with a calculated band mass of 0.16 free-electron masses binds it by under 0.01 eV. No positive state was found to be stable in the gap.", "Counting from the valence-band top, the study from r²SCAN+rVV10's energies, in the same gap, has (0/−1) shallow, under 0.01 eV from the valence-band top by a hydrogen-like model.", "At a charge of −1, it has 6 S at 3.08 Å, where Pb had 6 S at 2.97 Å.", "In HSE06 some of the charge is in a band at a charge of 0, so that state is left out.", "The defect's own relaxation in HSE06 gained 0.04 eV at +1 and 0.01 eV at −1.", "These further numbers aren't settled. A state at a charge of 0 isn't counted, since some of the charge is in a band. If it is counted, then by HSE06's own states, at +1, 0 and −1, (0/−1) lies 0.25 eV inside the valence band. The energy of so spread a hole depends on the cell. At its one k-point, the perfect crystal's highest filled level lies 0.40 eV below the valence-band top, and the hole gains up to 0.09 eV by exchange with itself.", "A shallow level's depth isn't the hybrid's own, since the model takes the mass and permittivity that the study in r²SCAN used."], "on DD-RSH-CAM": ["Our DFT code then relaxed the perfect cell and three of the defect's structures in DD-RSH-CAM, on the same lattice but without dispersion forces. The perfect cell's atoms hardly moved. The valence-band top is the perfect cell's highest level, moved by DD-RSH-CAM's step from its k-point to the true top, and the gap of 0.6 eV is DD-RSH-CAM's by our DFT code. DD-RSH-CAM's share of exact exchange falls from 100% at short range to 7% at long range, which is the inverse of the crystal's electronic permittivity, and is half way between at 0.4 Å.", "At each structure's end our DFT code searched for a lower electronic state, with the net spin free. The atoms were held in that search, so it can miss a state that is lower only once they have moved. For the states that count it found none more than 0.03 eV lower.", "With r²SCAN+rVV10, VASP also relaxed the states that are stable or nearly so in a larger supercell, of 128 atoms whose images lie 16.8 Å apart, and corrected them likewise. That changed their energies by +0.11 eV at −1. In that cell they and the perfect crystal were last relaxed with four k-points in place of one, which by itself changed their energies by up to 0.03 eV. DD-RSH-CAM wasn't run in that cell, and its energies at those charges are given the same changes. Any other charge takes the change of the nearest one that was repeated.", "As the Fermi level rises through the gap, the defect's charge goes from 0 to −1. (0/−1) is shallow: no deeper state of its hole was found, and a hydrogen-like model with a calculated band mass of 0.16 free-electron masses binds it by under 0.01 eV. No positive state was found to be stable in the gap.", "Counting from the valence-band top, the study from r²SCAN+rVV10's energies, in HSE06's gap of 0.8 eV, has (0/−1) shallow, under 0.01 eV from the valence-band top by a hydrogen-like model.", "At a charge of −1, it has 6 S at 3.08 Å, where Pb had 6 S at 2.97 Å.", "In DD-RSH-CAM some of the charge is in a band at a charge of 0, so that state is left out.", "The defect's own relaxation in DD-RSH-CAM gained 0.02 eV at +1 and 0.01 eV at −1.", "These further numbers aren't settled. A state at a charge of 0 isn't counted, since some of the charge is in a band. If it is counted, then by DD-RSH-CAM's own states, at +1, 0 and −1, (0/−1) lies 0.25 eV inside the valence band. The energy of so spread a hole depends on the cell. At its one k-point, the perfect crystal's highest filled level lies 0.43 eV below the valence-band top, and the hole gains up to 0.12 eV by exchange with itself.", "A shallow level's depth isn't the hybrid's own, since the model takes the mass and permittivity that the study in r²SCAN used."]}, "run_times": ["HSE06 single point, with a search for lower states, in our DFT code (54 atoms): 236 s on 8 vCPUs (AMD EPYC).", "HSE06 relaxation, with a search for lower states, in our DFT code, 4 runs (54 atoms): 85 to 921 s each on 8 vCPUs (AMD EPYC, Intel Xeon).", "HSE06 band edges of the host in our DFT code (2 atoms): 5 s on 16 vCPUs (AMD EPYC).", "DD-RSH-CAM single point, with a search for lower states, in our DFT code (54 atoms): 211 s on 8 vCPUs (AMD EPYC).", "DD-RSH-CAM relaxation, with a search for lower states, in our DFT code, 4 runs (54 atoms): 161 to 1,743 s each on 8 vCPUs (AMD EPYC, Intel Xeon).", "DD-RSH-CAM band edges of the host in our DFT code (2 atoms): 6 s on 16 vCPUs (AMD EPYC).", "HSE06 single point of a reference in our DFT code, 2 runs (1 atoms): 9 to 15 s each on 8 vCPUs (AMD EPYC).", "r²SCAN+rVV10 single point, with a search for lower states, in our DFT code, 2 runs (54 atoms): 29 to 43 s each on 8 vCPUs (AMD EPYC, Intel Xeon).", "r²SCAN+rVV10 single point of a reference in our DFT code, 2 runs (1 atoms): 2 to 5 s each on 8 vCPUs (AMD EPYC, Intel Xeon)."]}